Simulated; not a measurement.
{"formula": "SrCl2·2H2O", "space_group": "C2/c", "property": "electronic permittivity and Born charges", "method": {"name": "HSE06 perturbation theory, with the ions held, on the structure from r²SCAN+rVV10", "program": "dft", "known_error": "In our tests of HSE06 on 19 crystals without moments, the electronic permittivity was typically 2% from the measured one, and at worst 35% too low, but no tested crystal was molecular or hydrogen-bonded."}, "notes": ["The indices and the reflectance, at normal incidence, hold well below the gap and above the vibrations, and the polarisability is by Clausius and Mossotti's relation. A single permittivity is a mean over directions, and the single index and the reflectance follow from the mean electronic permittivity. The principal indices are listed lowest first, and the birefringence is their spread.", "Tensors have x along a and y in the plane of a and b, and a Born tensor is that of the atom at its site's listed position, with a row for each direction of the field. An element's sites are numbered in the structure's order.", "The structure's stability wasn't tested in HSE06.", "The remaining notes are on the crystal's structure and ground state.", "The gap in r²SCAN+rVV10 is typically 20 to 30% too narrow, by our tests."], "values": {"electronic_permittivity": 2.67, "refractive_index": 1.63, "principal_refractive_indices": [1.608, 1.618, 1.674], "birefringence": 0.066, "reflectance_below_the_gap": 0.058, "electronic_polarisability_Å3_per_formula_unit": 10.0, "electronic_permittivity_tensor": [[2.59, 0, 0.03], [0, 2.62, 0], [0.03, 0, 2.8]], "born_charges_e": [{"site": "Sr", "mean": 2.47, "tensor": [[2.35, 0, 0], [0, 2.5, 0], [0.04, 0, 2.57]]}, {"site": "O", "mean": -1.23, "tensor": [[-1.03, 0, 0.01], [-0.03, -1.3, 0.07], [0.01, 0.14, -1.35]]}, {"site": "H1", "mean": 0.63, "tensor": [[0.35, 0.11, -0.19], [0.12, 0.77, -0.41], [-0.22, -0.44, 0.78]]}, {"site": "H2", "mean": 0.57, "tensor": [[0.58, -0.06, 0.25], [-0.04, 0.4, 0.03], [0.25, 0.01, 0.71]]}, {"site": "Cl", "mean": -1.2, "tensor": [[-1.08, 0.05, -0.06], [0.05, -1.11, 0.03], [-0.06, -0.02, -1.42]]}]}, "measured": ["Measured: refractive index 1.594 (at 589 nm)."], "structure": {"cell": {"a": 11.596, "b": 6.359, "c": 6.633, "beta": 106.23}, "sites": [["Sr", "4e", 0, 0.2391, 0.25], ["O", "8f", 0.1094, 0.0837, 0.9734], ["H", "8f", 0.1222, 0.1966, 0.8799], ["H", "8f", 0.1904, 0.0466, 0.057], ["Cl", "8f", 0.1477, 0.4068, 0.6564]], "relaxed_in": "r²SCAN+rVV10", "starting_structure": "a measured one, of the deuterated compound, from the Crystallography Open Database"}, "ground_state": {"method": "r²SCAN+rVV10", "program": "dft", "energy_above_hull_meV_per_atom": 0, "magnetic_order": "none"}, "notes_on_the_results": {"notes": ["Light that passes straight through the layers has indices of 1.618 and 1.662, which differ by 0.044."]}, "run_times": {"this_property": ["HSE06 single point (18 atoms, 15 k-points): 7 s on 16 vCPUs (AMD EPYC).", "HSE06 DFPT permittivity and Born charges with their ground state (18 atoms, 15 k-points, further k-points of its own for the field's response): 30 s on 16 vCPUs (AMD EPYC).", "Together these used 9.9 vCPU-minutes."]}}